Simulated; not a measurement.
{"property": "core-level binding energies and their shifts (XPS)", "surface": "bare TiN(100)", "species": "NO (nitric oxide), adsorbed whole. Its N is bonded to 1 Ti of the surface; its O is bonded to 1 Ti of the surface.", "structure_from": "r²SCAN+rVV10 in our DFT code relaxed it, after a search with a learned potential. It's the lowest structure found in which the adsorbate stays whole, and its reactions, which may lead lower, weren't searched for. In that functional it lies at -2.12 eV from the clean slab and the free adsorbate.", "series": ["Core levels after adsorption of light diatomic gases on bare TiN(100), changing the molecule", "Core levels after adsorption of NO on the metals, nitrides and oxides that meet in selective deposition, changing the surface"], "slab": "The slab was cut from the bulk crystal, with 4 atomic layers. The lowest 2 are held at the bulk's places. Here its cell has 52 Ti, 53 N and O in all, on 1.16 nm², which makes 0.86 of the added species per nm².", "definition": "A binding energy is the energy that takes one electron out of that atom's core shell, with the other electrons relaxed and the nuclei held, as in the main line of an X-ray photoelectron spectrum (XPS). It counts from the Fermi level. For a shift from a gas, the clean face's work function is added. A shift is this line less the other, so that a positive one is a higher binding energy. Its initial-state part is the change in the depth of the shell's Kohn–Sham level without a hole, and its final-state part is the rest, which is negative where the hole is better screened. Satellites, multiplets and vibrations are left out.", "method": "Plane-wave PAW DFT in VASP 6.6.1, in r²SCAN, RPBE and PBEsol, all on that one structure, with a cutoff of 450 eV, real-space projectors, Gaussian smearing of 0.15 eV, a Γ-centred 3×3 mesh, and the Coulomb kernel cut off across the vacuum. The PAW files are Ti_sv, N_GW and O. Each energy is the difference of two self-consistent total energies, with and without the hole (ΔSCF). The hole is spherical and has no spin, and the rest of the core is frozen. The runs have no spin. The electron goes to the Fermi level. Our own classical correction, for a charge and its mirror image with the calculated dipole, takes out the repulsion of the hole's periodic images. Charges are Bader's, from critic2, and count the hole's own. They're only a rough guide to a shift, since a hole makes its atom's basin swell, and the border between two atoms of one element moves easily. So a species' gain of Bader electrons overstates what the hole draws from the slab, most of all where its atom is bonded to the surface. A bond here is a distance within about 0.4 Å of the sum of two covalent radii.", "scale": "The calculation gives only differences, so each functional is made to match one measured line of each element, which no shift depends on: O 1s at 539.9 eV in H2O gas (as given by Ozaki et al., 2016); N 1s at 405.52 eV in NH3 gas (as given by Jana and Herbert, 2023); Ti 2p3/2 at 453.8 eV from the Fermi level in titanium (as given by the X-Ray Data Booklet).", "known_errors": "Our lab check was on faces of metals, clean and with atoms or small molecules. r²SCAN missed 19 measured shifts of the substrate's own top atoms by 0.07 eV on average, or 20% of their mean size (RPBE by 0.06 eV and PBEsol by 0.06 eV), and by 0.1 at most, and had the right sign in 15 of the 15 of 0.2 eV or more. It missed 34 binding energies by 0.20 eV on average, or 0.05% (RPBE by 0.26 eV and PBEsol by 0.27 eV), and by 0.7 at most. In a change of those from one species or surface to another it missed by 0.29 eV, or 23% of the changes' mean size. That met our own marks. It had no case like this one, with such a species on this sort of substrate, so these values' errors may be larger. The scale of Ti is set in a metallic crystal, and carries over to other materials less well. On such scales r²SCAN's binding energies of gases were off from measurements by -0.1 to +0.1 eV for Sn, -1.2 to -0.3 eV for Ti, -1.1 to -0.3 eV for Cr, +0.3 to +0.4 eV for Fe and +0.2 to +0.9 eV for Co (at most 0.3%), and no other element was tested. A distance between such a line and another element's has that error too, and shifts between like compounds should be surer. On the molecules by which we chose the PAW files, r²SCAN's shifts differed on average from those of all-electron PySCF, whose whole core relaxes, by 0.03 eV for O (2%; 8 molecules; 0.05 eV in the final-state part alone), 0.04 eV for N (1%; 8 molecules; 0.02 eV in the final-state part alone) and 0.09 eV for Ti (3%; 3 molecules; 0.10 eV in the final-state part alone). In tests on Al, Cu or Ru, a line moved by 0.02 eV on average and 0.07 at most with the holes twice as far apart, at the same coverage (6 holes, in PBEsol); by 0.01 eV on average and 0.02 at most with a finer k-mesh (6 holes, in PBEsol); by 0.04 eV on average and 0.14 at most with a cutoff of 600 eV and exact projectors (6 holes, in r²SCAN). At the top of a tall species the holes' distance moved one by 0.11 eV. No thicker slab of a metal was tested. No shift of a surface species from a free molecule was checked against measurements, and such a one also has the error of the face's vacuum level. The lines are for this coverage, and include the field of the species in the other cells. In three PBEsol tests outside metals, a quarter of the coverage moved a line by 0.14 to 0.37 eV, or 14 to 27% of the species' change to the vacuum level. A line also depends on its structure: bonds 0.02 Å shorter moved one molecule's Hf 4f by 0.22 eV.", "substrate": {"about": "Its own lines are of a hole in a supercell of 128 atoms of the bulk crystal, at the slab's calculated lattice. The scales' crystals have lattices of their own, so even a pure metal's line can differ a little from the one that sets its scale.", "binding_energy_eV": {"Ti 2p3/2": {"r²SCAN": 454.73, "RPBE": 454.75, "PBEsol": 454.76}, "N 1s": {"r²SCAN": 397.22, "RPBE": 397.22, "PBEsol": 397.43}}, "clean_face's_work_function_eV": {"r²SCAN": 2.71, "RPBE": 2.63, "PBEsol": 2.91}, "work_function_with_the_species_in_r²SCAN_eV": 3.53}, "lines": [{"line": "O 1s", "atom": "O1", "which_is": "O in NO, bonded to N, and to Ti of the surface", "atoms_like_it_with_itself": 1, "bond_lengths_ang": {"N": [1.32], "surface Ti": [1.95]}, "height_over_the_clean_face's_outermost_heavy_atom_ang": 2.0, "binding_energy_eV": {"r²SCAN": 531.29, "RPBE": 531.3, "PBEsol": 531.46}, "shifts": [{"from": "free H2O's O bonded to 2 H", "eV": {"r²SCAN": -5.9, "RPBE": -5.98, "PBEsol": -5.54}, "initial-state_part_in_r²SCAN_eV": -0.27, "final-state_part_in_r²SCAN_eV": -5.63}], "in_r²SCAN": {"bader_charge_without_and_with_the_hole_e": [-0.7, -0.51], "species'_gain_of_bader_electrons_with_the_hole": 0.81, "correction_for_the_hole's_images_already_included_eV": -0.01}}, {"line": "N 1s", "atom": "N2", "which_is": "N in NO, bonded to O, and to Ti of the surface", "atoms_like_it_with_itself": 1, "bond_lengths_ang": {"O": [1.32], "surface Ti": [1.82]}, "height_over_the_clean_face's_outermost_heavy_atom_ang": 1.8, "binding_energy_eV": {"r²SCAN": 397.04, "RPBE": 397.09, "PBEsol": 397.3}, "shifts": [{"from": "the substrate's own line", "eV": {"r²SCAN": -0.18, "RPBE": -0.13, "PBEsol": -0.13}, "initial-state_part_in_r²SCAN_eV": 0.28, "final-state_part_in_r²SCAN_eV": -0.46}, {"from": "free NH3's N bonded to 3 H", "eV": {"r²SCAN": -5.78, "RPBE": -5.8, "PBEsol": -5.31}, "initial-state_part_in_r²SCAN_eV": 0.01, "final-state_part_in_r²SCAN_eV": -5.79}], "in_r²SCAN": {"bader_charge_without_and_with_the_hole_e": [-0.42, -0.59], "species'_gain_of_bader_electrons_with_the_hole": 0.96, "correction_for_the_hole's_images_already_included_eV": 0.0}}, {"line": "Ti 2p3/2", "atom": "Ti3", "which_is": "surface Ti bonded to 5 N, and to N of the species", "atoms_like_it_with_itself": 1, "bond_lengths_ang": {"N": [2.17, 2.17, 2.19, 2.19, 2.31], "species N": [1.82]}, "height_over_the_clean_face's_outermost_heavy_atom_ang": 0.2, "binding_energy_eV": {"r²SCAN": 454.63, "RPBE": 454.61, "PBEsol": 454.59}, "shifts": [{"from": "the substrate's own line", "eV": {"r²SCAN": -0.09, "RPBE": -0.15, "PBEsol": -0.17}, "initial-state_part_in_r²SCAN_eV": -0.52, "final-state_part_in_r²SCAN_eV": 0.43}], "in_r²SCAN": {"bader_charge_without_and_with_the_hole_e": [1.84, 1.52], "correction_for_the_hole's_images_already_included_eV": 0.0}}, {"line": "Ti 2p3/2", "atom": "Ti4", "which_is": "surface Ti bonded to 5 N, and to O of the species", "atoms_like_it_with_itself": 1, "bond_lengths_ang": {"N": [2.14, 2.14, 2.14, 2.14, 2.27], "species O": [1.95]}, "height_over_the_clean_face's_outermost_heavy_atom_ang": 0.1, "binding_energy_eV": {"r²SCAN": 455.28, "RPBE": 455.2, "PBEsol": 455.18}, "shifts": [{"from": "the substrate's own line", "eV": {"r²SCAN": 0.56, "RPBE": 0.45, "PBEsol": 0.42}, "initial-state_part_in_r²SCAN_eV": 0.57, "final-state_part_in_r²SCAN_eV": -0.01}], "in_r²SCAN": {"bader_charge_without_and_with_the_hole_e": [1.96, 1.59], "correction_for_the_hole's_images_already_included_eV": 0.0}}], "agreement_of_the_functionals": {"shifts_whose_sign_they_agree_on": 4, "shifts_whose_sign_they_disagree_on": 0, "other_shifts_within_0.1_eV_of_zero_in_one_or_more": 1, "their_mean_span": "0.24 eV, or 9% of the shifts' mean size"}, "clean_face's_top_atoms'_binding_energies_in_r²SCAN_eV": ["N bonded to 5 Ti, 0.0 Å deep: 396.83", "Ti bonded to 5 N, 0.2 Å deep: 454.80", "N bonded to 6 Ti, 2.2 Å deep: 397.44", "Ti bonded to 6 N, 2.2 Å deep: 454.55"], "structure": {"about": "In Å, with z along the outward normal. The atoms with lines are numbered, and the rest of the species and the slab's nearest atoms follow.", "cell_ang": [[10.77, 0.0, 0.0], [0.0, 10.77, 0.0], [0.0, 0.0, 19.0]], "atoms": ["O1 0.00 0.00 0.00", "N2 -1.08 0.72 -0.23", "Ti3 -1.86 1.24 -1.80", "Ti4 0.54 -0.36 -1.84", "N 0.98 -2.45 -2.00", "N -1.52 -0.88 -2.13", "N 0.23 1.74 -2.14", "N 2.64 0.03 -2.00", "N -4.00 0.85 -2.00", "N -2.33 3.36 -2.01", "N 0.57 -0.38 -4.11", "N -1.91 1.27 -4.11", "Ti -1.08 -2.88 -2.15", "Ti 2.24 2.10 -2.15", "Ti 3.05 -2.03 -2.14", "Ti -3.59 -1.22 -2.15", "Ti -0.25 3.78 -2.15", "Ti -4.39 2.93 -2.14", "Ti -1.48 -0.76 -4.16", "Ti 0.13 1.66 -4.16", "Ti 0.98 -2.43 -4.15", "Ti 2.61 0.02 -4.16", "Ti -3.95 0.86 -4.15", "Ti -2.32 3.32 -4.15"]}, "run_times": ["the ground state of a slab in VASP, in PBEsol and then RPBE and then r²SCAN (106 atoms): 1,909 s on 16 vCPUs (AMD EPYC).", "a core hole of a slab in VASP, in PBEsol and then RPBE and then r²SCAN, 4 runs (106 atoms): 1,800 to 3,666 s each on 16 vCPUs (AMD EPYC)."]}